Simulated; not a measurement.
{"formula": "CsDyCdSe3", "space_group": "Cmcm", "property": "an insulator's quasiparticle gap, as photoemission measures it", "method": {"name": "G₀W₀, starting from the crystal as relaxed in r²SCAN+rVV10", "program": "dft", "settings": {"start": "HSE06"}, "as_run": ["G₀W₀ from HSE06, by the DFT code, on the structure that r²SCAN+rVV10 relaxed in the DFT code, with the screening's full dependence on frequency and without spin–orbit coupling or phonons."], "by_quantity": ["band gap, least direct gap: G₀W₀ from HSE06"], "in_general": "One step of many-body perturbation theory corrects a starting functional's band edges for screened exchange and correlation. Excitons, phonons and spin–orbit coupling, which usually lower absorption edges, are left out. Started from r²SCAN it averaged 0.1 eV above 24 simple solids' measured gaps, and started from HSE06 0.3, scattering by 0.2. From r²SCAN, shallow filled d levels left gaps too narrow, by 1.4 eV in CuCl and 0.5 in ZnO, probably partly because our basis is incomplete. The DFT code calculates the quasiparticle levels. Our own scripts extrapolate them in plane waves and k-points, interpolate the corrections onto the crystal's denser bands, and for heavy atoms may estimate spin–orbit coupling from its effect in r²SCAN.", "caveats": ["Our PAW files hold the 4f electrons of Dy in the core, as those of a trivalent ion, so its 4f moments and levels are left out unless a method treats that shell by name."]}, "notes": ["G₀W₀ from HSE06, by the DFT code, on the structure that r²SCAN+rVV10 relaxed in the DFT code, with the screening's full dependence on frequency and without spin–orbit coupling or phonons.", "The 4f electrons of Dy are held in the core, so this is the gap between the other bands, and any 4f level inside it is missed. There is no harder PAW file with that core, so every run has the usual one for Dy."], "values": {"band_gap_by_G₀W₀_from_HSE06_in_eV": 3.88, "least_direct_gap_by_G₀W₀_from_HSE06_in_eV": 3.88, "excess_of_the_least_direct_gap_over_the_band_gap_by_G₀W₀_from_HSE06_in_eV": 0}, "structure": {"cell": {"a": 4.239, "b": 15.825, "c": 11.058}, "sites": [["Cs", "4c", 0, 0.257, 0.25], ["Dy", "4a", 0, 0, 0], ["Cd", "4c", 0, 0.543, 0.25], ["Se", "4c", 0, 0.9407, 0.25], ["Se", "8f", 0, 0.3792, 0.5439]], "relaxed_in": "r²SCAN+rVV10", "starting_structure": "a measured one from the Crystallography Open Database"}, "notes_on_the_results": {"notes": ["Band gap by G₀W₀: 3.88 eV, direct, at Γ. In r²SCAN+rVV10 the conduction-band bottom lies elsewhere, at the zone-boundary point k = (0, 1, 0). G₀W₀ puts the band there 0.18 eV above its own bottom. Here k is in the reciprocal axes of the conventional cell.", "In HSE06, G₀W₀'s two edge states lie 3.12 eV apart. With bare exact exchange in place of HSE06's exchange and correlation they would lie 8.8 eV apart, so screening takes back 4.9 eV. The quasiparticles' weights Z are 0.80 at the top and 0.83 at the bottom.", "Convergence: 20 k-points, with the screening and the empty bands cut off at 100 eV, give an unconverged 3.71 eV. Extrapolating the mesh, from 10 and 20 points, changes that by +0.01 eV. Extrapolating the basis, by runs with harder PAW files and cutoffs of up to 260 eV on a coarser mesh, from r²SCAN, and by a remainder that is fitted to higher cutoffs in small cells, changes it by +0.16 eV. The numerical error is about ±0.06 eV, mostly from the basis."], "on_the_method": {"caveats": ["The numerical error is about ±0.06 eV, mostly from the basis."], "uncertainty_of_the_calculation": {"band gap": "0.06 eV"}}}, "run_times": {"this_calculation": ["G₀W₀@HSE06 quasiparticle energies with their ground state, 2 runs (12 atoms, 930 bands, 100 eV screening cutoff): 54 s (10 k-points) and 1.9 min (20 k-points) on 16 vCPUs (AMD EPYC).", "G₀W₀@r²SCAN quasiparticle energies with their ground state, 2 runs (12 atoms, 4 k-points): 29 s (930 bands, 100 eV screening cutoff) and 65 s (994 bands, 105 eV screening cutoff) on 4 vCPUs (AMD EPYC).", "G₀W₀@r²SCAN quasiparticle energies with their ground state (12 atoms, 4 k-points, 1,873 bands, 165 eV screening cutoff): 66 s on 16 vCPUs (AMD EPYC).", "G₀W₀@r²SCAN quasiparticle energies with their ground state (12 atoms, 4 k-points, 3,619 bands, 260 eV screening cutoff): 2.3 min on 60 vCPUs (AMD EPYC).", "r²SCAN+rVV10 single point with band energies (12 atoms, 24 k-points, bands at 8 k-points): 10 s on 4 vCPUs (AMD EPYC).", "Together these used 3.4 vCPU-hours."]}}